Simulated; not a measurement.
{"formula": "RbMnBr3", "space_group": "P6_3/mmc", "property": "relaxed structure and formation energy", "method": {"name": "r²SCAN+U+rVV10 (U = 1.7 eV on Mn)", "program": "dft", "known_error": "On oxides and halides with a U in our tests, it missed measured formation enthalpies by 0.03 eV per atom and volumes by 2% on average. Its competing phases and elements may have used one too. Put on one zero, their energies agreed within 0.13 meV per atom in nine of ten, but about one magnetic run in fifty ended in another state."}, "notes": ["A learned potential took the relaxation's first steps, and DFT finished it. No distortion of lower symmetry was looked for, except any that an order of spins or orbitals brings, so the crystal may be unstable against one.", "The hull is built from a list of measured and predicted phases of these elements, in the same method. Most of those were relaxed by a learned potential and then loosely by DFT, which in a few left the potential's cell as it was.", "The energies of the metals with a U, and of O₂, F₂ and Cl₂, each have a shift that is fitted to measured formation enthalpies.", "The formation energy is relative to bcc Rb, Mn's fitted energy and solid Br₂.", "Its gap is called direct or indirect in the zone of the magnetic cell, which is twice as large as the crystal's primitive cell and folds its bands.", "In our tests on five chlorides and bromides, the gap in r²SCAN with a U was up to 1.5 eV too narrow.", "r²SCAN+U+rVV10 can choose the wrong magnetic order, or give one to a crystal that really has none."], "caution": "Some of these results are doubtful; see the notes after them.", "structure": {"cell": {"a": 7.427, "c": 6.399}, "sites": [["Rb", "2c", "1/3", "2/3", 0.25], ["Mn", "2a", 0, 0, 0], ["Br", "6h", 0.8331, 0.6662, 0.25]], "relaxed_in": "r²SCAN+U+rVV10 (U = 1.7 eV on Mn)", "before_relaxation": {"source": "a calculated one from the Materials Project", "space_group": "P6_3/mmc", "cell": {"a": 7.508, "c": 6.48}, "sites": [["Rb", "2c", "1/3", "2/3", 0.25], ["Mn", "2a", 0, 0, 0], ["Br", "6h", 0.8355, 0.671, 0.25]]}}, "values": {"formation_energy_eV_per_atom": -1.581, "energy_above_hull_meV_per_atom": 0, "band_gap_eV": 3.98, "gap_is_direct": true, "least_direct_gap_eV": 3.98, "density_g_per_cm3": 4.13, "volume_Å3_per_atom": 30.57, "magnetic_order": "antiferromagnetic", "kind_of_order_is_decided_in_this_method": true, "net_moment_μB_per_formula_unit": 0.0, "dimensions_of_bonding": 3, "is_polar": false, "nearest_neighbours_Å": {"Mn–Br": 2.68, "Rb–Br": 3.71}, "neighbours": {"Rb": "12 Br (6 at 3.71 and 6 at 3.85 Å) [RbBr₁₂ anticuboctahedron]", "Mn": "6 Br at 2.68 Å [MnBr₆ octahedron]", "Br": "2 Mn at 2.68 Å (73° apart) and 4 Rb (2 at 3.71 and 2 at 3.85 Å)"}, "shortest_distances_of_other_pairs_Å": {"Mn–Mn": 3.2}, "lowest_mixture_of_other_formulas": [{"formula": "Rb3Mn2Br7", "space_group": "I4/mmm", "share_of_atoms": 0.8, "formation_energy_eV_per_atom": -1.642, "structure_is_from": "the Materials Project"}, {"formula": "MnBr2", "space_group": "P-3m1", "share_of_atoms": 0.2, "formation_energy_eV_per_atom": -1.259, "structure_is_from": "the Materials Project"}], "energy_above_that_mixture_meV_per_atom": -16}, "measured": ["Measured: density 3.98 g/cm³ (CsNiCl3 type, 298 K, pycnometry).", "Measured: density 4 g/cm³ (CsNiCl3 type, X-ray diffraction).", "Measured: volume 31.43 Å³/atom (diffraction)."], "notes_on_the_results": {"notes": ["In a separate calculation of its elastic constants at 0 K, a strain lowered the structure's energy, so it came out mechanically unstable. These values are for it undistorted.", "Another structure of this formula, one built by analogy with a form of KMnBr₃, in space group Pnma, lies 3 meV per atom below the crystal, which counts as a tie, and its volume is about 3% smaller.", "The relaxed crystal is itself among the listed phases, one from the Materials Project, and the Materials Project or the COD lists a sample in its space group.", "Occupations of the d shells' natural orbitals, out of 1 for each spin, with U = 1.7 eV on Mn: Mn, majority 1.00 × 5 and minority 0.11 × 2, 0.03 × 3."]}, "run_times": {"relaxation_and_ground_state": ["r²SCAN+U+rVV10 single point, 8 runs (spin-polarised): from 6 s (10 atoms, 3×3×3 k-mesh, light settings) to 17 s (20 atoms, 18 k-points, light settings) on 4 vCPUs (AMD EPYC), summing to 81 s.", "r²SCAN+U+rVV10 single point, 4 runs (20 atoms, spin-polarised): from 6 s (24 k-points, light settings) to 15 s (64 k-points) on 16 vCPUs, summing to 42 s.", "r²SCAN+U+rVV10 relaxation, 2 runs (spin-polarised): 6 s (10 atoms, 36 k-points, 6 steps) and 22 s (20 atoms, 64 k-points, 5 steps) on 16 vCPUs (AMD EPYC).", "r²SCAN+U+rVV10 single point with band energies, 2 runs (20 atoms, 64 k-points, spin-polarised): 13 s (bands at 11 k-points) and 45 s (bands at 48 k-points) on 16 vCPUs (AMD EPYC).", "Together these used 40 vCPU-minutes."]}}